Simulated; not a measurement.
{"formula": "BaSb2", "space_group": "P2_1/m", "property": "phonon spectrum", "method": {"name": "harmonic phonons by finite displacements in r²SCAN+rVV10", "program": "Our DFT code for the forces and phonopy 4.13 for the interpolation, with our own scripts for the force constants and sums", "known_error": "In our tests of r²SCAN, 11 of 136 crystals with a measured structure had an imaginary mode, and in 7 crystals whose lowest mode was at 20i to 73i cm⁻¹, VASP's lay within 9 cm⁻¹ of it."}, "notes": ["The electrons are smeared by 0.15 eV, which weakens any anomaly that comes from the Fermi surface.", "The zone's boundary is listed only where a wave doubles the cell.", "The k-points can move a metal's low modes far: in our tests a denser mesh raised one by half in one metal, and made a large imaginary one real in another.", "Wavevectors q are in the reciprocal axes of the conventional cell.", "The values leave out spin–orbit coupling."], "caution": "Some of these results are doubtful; see the notes after them.", "structure": {"cell": {"a": 5.194, "b": 4.388, "c": 9.469, "beta": 101.13}, "sites": [["Ba", "2e", 0.0859, 0.25, 0.2152], ["Sb", "2e", 0.4536, 0.25, 0.8965], ["Sb", "2e", 0.6704, 0.25, 0.4782]], "relaxed_in": "r²SCAN+rVV10", "starting_structure": "a calculated one from the Materials Project"}, "values": {"has_imaginary_modes": null, "highest_frequency_cm-1": 170, "optical_frequencies_at_gamma_cm-1": [45, 47, 49, 64, 71, 90, 95, 98, 104, 120, 125, 140, 144, 149, 166], "frequencies_at_zone_boundary_cm-1": {"q = (1/2, 0, 0)": [7, 31, 45, 59, 65, 70, 74, 79, 85, 87, 102, 107, 111, 114, 140, 148, 153, 170], "q = (1/2, 0, 1/2)": [12, 29, 46, 64, 65, 70, 77, 77, 84, 90, 101, 107, 108, 112, 141, 147, 152, 170], "q = (0, 0, 1/2)": [21, 29, 33, 37, 38, 42, 66, 74, 83, 95, 95, 115, 118, 127, 140, 145, 152, 166], "q = (1/2, 1/2, 0)": [49, 49, 61, 61, 69, 69, 76, 76, 82, 82, 103, 103, 120, 120, 144, 144, 149, 149], "q = (1/2, 1/2, 1/2)": [52, 52, 62, 62, 68, 68, 74, 74, 81, 81, 106, 106, 120, 120, 144, 144, 148, 148], "q = (0, 1/2, 1/2)": [53, 53, 64, 64, 68, 68, 89, 89, 95, 95, 100, 100, 107, 107, 145, 145, 151, 151], "q = (0, 1/2, 0)": [53, 53, 61, 61, 72, 72, 89, 89, 93, 93, 96, 96, 112, 112, 145, 145, 151, 151]}, "dispersion_cm-1": {"(ζ, 0, 0)": {"ζ = 0": [0, 0, 0, 45, 47, 49, 64, 71, 90, 95, 98, 104, 120, 125, 140, 144, 149, 166], "ζ = 1/8*": [14, 18, 26, 38, 50, 56, 64, 72, 89, 94, 97, 104, 120, 124, 141, 144, 149, 167], "ζ = 1/4*": [26, 31, 34, 43, 53, 61, 75, 76, 84, 90, 95, 104, 120, 121, 141, 145, 151, 168], "ζ = 3/8*": [17, 32, 42, 50, 61, 74, 76, 78, 82, 87, 96, 106, 116, 117, 140, 147, 153, 170], "ζ = 1/2": [7, 31, 45, 59, 65, 70, 74, 79, 85, 87, 102, 107, 111, 114, 140, 148, 153, 170]}, "(0, ζ, 0)": {"ζ = 0": [0, 0, 0, 45, 47, 49, 64, 71, 90, 95, 98, 104, 120, 125, 140, 144, 149, 166], "ζ = 1/8*": [16, 18, 34, 45, 51, 54, 66, 77, 91, 95, 97, 103, 119, 123, 142, 146, 147, 163], "ζ = 1/4*": [31, 37, 44, 57, 64, 66, 71, 88, 89, 94, 100, 103, 115, 116, 144, 146, 149, 156], "ζ = 3/8*": [44, 49, 56, 58, 73, 78, 78, 85, 90, 94, 103, 105, 108, 109, 144, 149, 150, 152], "ζ = 1/2": [53, 53, 61, 61, 72, 72, 89, 89, 93, 93, 96, 96, 112, 112, 145, 145, 151, 151]}, "(0, 0, ζ)": {"ζ = 0": [0, 0, 0, 45, 47, 49, 64, 71, 90, 95, 98, 104, 120, 125, 140, 144, 149, 166], "ζ = 1/8*": [7, 9, 12, 44, 47, 48, 65, 71, 89, 95, 97, 106, 120, 125, 140, 144, 149, 166], "ζ = 1/4*": [13, 18, 22, 41, 45, 46, 65, 72, 87, 95, 96, 111, 119, 126, 140, 145, 150, 166], "ζ = 3/8*": [18, 25, 31, 38, 41, 44, 66, 73, 84, 95, 95, 114, 119, 126, 140, 145, 151, 166], "ζ = 1/2": [21, 29, 33, 37, 38, 42, 66, 74, 83, 95, 95, 115, 118, 127, 140, 145, 152, 166]}}, "density_of_states": {"bin_width_cm-1": 10, "percent_of_modes": [0, 1, 2, 4, 7, 8, 8, 10, 10, 8, 8, 9, 1, 0, 15, 5, 2, 0], "percent_imaginary": 0.1}, "mean_frequency_cm-1": null, "zero_point_energy_meV_per_atom": null, "vibrational_entropy_J_per_K_mol_atoms": null, "isochoric_heat_capacity_J_per_K_mol_atoms": null}, "ground_state": {"method": "r²SCAN+rVV10", "program": "our DFT code", "energy_above_hull_meV_per_atom": 0, "magnetic_order": "none"}, "notes_on_the_results": {"notes": ["The force constants are from frozen waves at 10 distinct wavevectors, on a superlattice that is at least 13 Å across. The softest waves were calculated again with more k-points. One more wave was calculated, where the interpolation was imaginary.", "It isn't settled whether any mode is imaginary. The lowest calculated mode is 2i cm⁻¹ at q = (1/3, 0, 1/3). That mode's stiffness is within the calculation's noise of zero. It has 83% of its kinetic energy on Sb and 17% on Ba. Sb moves furthest.", "The sums over the modes don't count as values, since they need every mode to be real, which is in doubt. With every imaginary mode, which is 0.1% of all, taken as a real one of the same size, the sums over the zone give a mean frequency of 93 cm⁻¹, a zero-point energy of 17.3 meV per atom, and at 298 K an entropy of 47.8 and a heat capacity of 24.5 J/(K·mol of atoms). The lowest gap in the spectrum runs from 127 to 139 cm⁻¹.", "It's calculated as a metal, without LO–TO splitting, so if the real crystal has a gap, the top of each band of modes may be too low.", "The dispersion's lines are in the reciprocal axes of the conventional cell, and run from Γ up to the wave that doubles the primitive cell. A point with * is interpolated, which is least sure for the lowest branches, and can make a real mode imaginary. Here the interpolation may well make the lowest modes too soft.", "The remaining notes are on the crystal's structure and ground state.", "The ground state's bands, in r²SCAN+rVV10, touch or overlap only slightly, and that functional can close a real gap."]}, "run_times": {"this_property": ["Our DFT code, r²SCAN+rVV10 single point, 101 runs: from 11 s (6 atoms, 420 k-points) to 98 s (12 atoms, 576 k-points) on 16 vCPUs (AMD EPYC), summing to 92 min.", "phonopy, phonon spectrum and thermal properties from given force constants (6 atoms): 2 s on 4 vCPUs (AMD EPYC).", "phonopy, phonon density of states from given force constants (6 atoms): 2 s on 4 vCPUs (AMD EPYC).", "phonopy, phonon dispersion from given force constants (6 atoms): 2 s on 4 vCPUs (AMD EPYC).", "Together these used 24 vCPU-hours."]}}